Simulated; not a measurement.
{"title": "GeH₄(g) → GeH₃* + H*, at the two atoms of one dimer (bare Si and bare Si) on otherwise Br-covered Si(001)-2×1", "sort": "dissociative adsorption", "process": "epitaxy on Si from the vapour, or its doping, pretreatment or contamination", "equation": "GeH₄(g) → GeH₃* + H*", "surface": "Br-covered Si(001)-2×1: rows of dimers, eight to a cell. Each dangling bond bears Br, except at the reacting site. The site is the two atoms of one dimer (Si and Si), which are bare. What it costs to uncover a site isn't counted. In the equation, * marks a group on the surface.", "molecules": ["germane"], "series": [{"series": "dissociative adsorption, as the cover of the other sites changes (reaction: GeH₄(g) → GeH₃* + H*; crystal: Si; face: (001)-2×1; at the two atoms of one dimer (bare Si and bare Si))", "what_changes": "the cover of the other sites", "here": "Br"}, {"series": "dissociative adsorption, as the reaction changes (crystal: Si; face: (001)-2×1; cover of the other sites: Br; at the two atoms of one dimer (bare Si and bare Si))", "what_changes": "the reaction", "here": "GeH₄(g) → GeH₃* + H*"}], "method": {"slab": "The slab has 7 atomic layers, and was built at the bulk's r²SCAN+rVV10 lattice constants. Its lowest two layers are held, as is the underside's ending of H. The top's reconstruction and cover were chosen, and weren't tested against others. For this record DFT relaxed all but the 64 held atoms of the slab's 158 (Si₁₁₂H₃₂Br₁₄), in a periodic cell of 15.37 by 15.37 Å at 90° (2.36 nm²) that is 25 Å high.", "dft": "Plane-wave PAW DFT in our DFT code, with a cutoff of 510 eV (around which the plane waves fade out), the single k-point (0.25, 0.25), Gaussian smearing of 0.02 eV and a dipole correction. Each gas is one molecule in a box, at the same cutoff. Structures were converged on r²SCAN+rVV10's own forces, to 0.03 eV/Å unless a doubt says otherwise, by our optimiser, in which a learned potential only chooses the next point. Each energy is then a single point with a search for lower electronic states, magnetic ones included. The values in HSE06-D3(BJ), rev-vdW-DF2 and RPBE are such single points on r²SCAN+rVV10's structures, and not those methods' own minima or saddles. RPBE has no dispersion term, so can put a state that dispersion binds, as it does a large adsorbed molecule, far too high.", "search": "Paths were searched with the potential PET-MAD (PET-MAD-S 1.6, learned from r²SCAN without spin), with D3(BJ) added. From 2 choices of reacting atoms it relaxed 97 poses with the bonds half made, tried to climb from 4 of them to saddles, and drove the bonds from 10 other starts, and found 9 paths, repeats included. 5 of the lowest paths were then tried in DFT. The record gives one that runs downhill from the gas if there is one, and otherwise the lowest, preferring those without side reactions. Each saddle has a negative curvature in DFT, and was followed down on both sides. A lower path, or another reaction altogether, may exist. Any barrier between the gas and the path's start wasn't searched for in DFT.", "clusters": "A value “on a cluster” is the slab's in HSE06-D3(BJ), plus the named method's less HSE06-D3(BJ)'s on H16GeSi9, which is cut from each structure around the reacting atoms, with H on its 12 cut bonds. A gas is its own cluster. Those runs are our DFT code's, all-electron and scalar-relativistic, with the functionals in x2c-TZVPPall with added diffuse functions, and with no counterpoise correction. CCSD(T) is on restricted Hartree–Fock orbitals, with a frozen core and frozen natural orbitals, in x2c-TZVPPall, and MP2 adds the step to x2c-QZVPPall with diffuse functions, without extrapolating. Whatever the cluster leaves out, such as most of a molecule's binding by dispersion, stays the hybrid's. As a test of the cut, the change from r²SCAN+rVV10 to HSE06-D3(BJ) in the barrier differs by 0.01 eV between cluster and slab, or 5% of that value.", "zero_point_terms": "They are harmonic, from the vibrations of 11 atoms at and around the reacting bonds, with all the others held. Each is for r²SCAN+rVV10's own states, and needn't suit a method whose value is between others.", "warnings": "The optimiser's points go through the program's interface for dynamics, which can warn of a trajectory's energy whenever the search jumps to an unrelated structure. A real change of electronic state at a given structure shows against its single point, and is then listed as a doubt."}, "known_errors": ["This sort of step missed our check against measurements. Against 3 measured activation energies of hydrides' and HCl's sticking on Si(001) and Ge(001), with zero-point terms added and the lowest of our mechanisms for each, r²SCAN+rVV10 was off by 0.33 eV on average (98% of their mean size), and too low in each. On the same structures the error was 0.26 eV (77%) in HSE06-D3(BJ), 0.21 eV (62%) in rev-vdW-DF2, 0.19 eV (57%) in RPBE. An apparent activation energy of sticking is only a rough measure of the saddle's energy from the gas.", "In 94 random steps of this kind, a second search with two to four times the tries found a path more than 0.1 eV lower, or one with no barrier, in 6, where barriers averaged 1.0 eV. Six slower ones hadn't ended, and neither search can find a mechanism that wasn't among its routes.", "On our structures, mostly of non-metals, VASP's single points repeated 133 of r²SCAN+rVV10's barriers to 0.008 eV on average (1% of their mean size), and 159 reaction energies to 0.012 eV (1%). A finer k-mesh moved such values by under 0.01 eV on average (under 1%), and by 0.17 eV at most.", "Energies are electronic ones, extrapolated to no smearing, with no zero-point, thermal or entropy terms and no spin–orbit coupling. They hold for this slab and coverage, and the slab's size wasn't varied for this case."], "reacting_bonds": {"site_and_mechanism": "GeH₃ goes to a surface Si atom and H to the other", "bonds_to_form": ["Ge159–Si12", "H160–Si11"], "bonds_to_break": ["Ge159–H160"]}, "outcome": "One saddle was found on the path.", "values": [{"quantity": "barrier", "definition": "The energy of the saddle less that of the path's start.", "eV": {"r²SCAN+rVV10": 0.25, "CCSD(T) on a cluster": 0.37, "HSE06-D3(BJ)": 0.25, "rev-vdW-DF2": 0.27, "RPBE": 0.24, "ωB97M-V on a cluster": 0.37}, "agreement": "The slab's 3 methods with dispersion span 0.02 eV, or 8% of r²SCAN+rVV10's value.", "zero_point_term_to_add_eV": {"r²SCAN+rVV10": -0.03}}, {"quantity": "saddle's energy from the gas", "definition": "The energy of the saddle less that of the reactants apart. It's negative where the saddle lies below the gas's level.", "eV": {"r²SCAN+rVV10": -0.35, "CCSD(T) on a cluster": -0.21, "HSE06-D3(BJ)": -0.49, "rev-vdW-DF2": -0.3, "RPBE": 0.25, "ωB97M-V on a cluster": -0.31}, "agreement": "The slab's 3 methods with dispersion agree on the sign, and span 0.19 eV, or 54% of r²SCAN+rVV10's value. RPBE, without dispersion, has the opposite sign to r²SCAN+rVV10.", "zero_point_term_to_add_eV": {"r²SCAN+rVV10": 0.01}}, {"quantity": "reverse barrier", "definition": "The energy of the saddle less that of the path's end.", "eV": {"r²SCAN+rVV10": 2.14, "CCSD(T) on a cluster": 2.31, "HSE06-D3(BJ)": 2.09, "rev-vdW-DF2": 1.94, "RPBE": 1.89, "ωB97M-V on a cluster": 2.25}, "agreement": "The slab's 3 methods with dispersion span 0.20 eV, or 9% of r²SCAN+rVV10's value.", "zero_point_term_to_add_eV": {"r²SCAN+rVV10": -0.06}}, {"quantity": "adsorption energy", "definition": "The energy of the path's start less that of the reactants apart. It's negative where the gas binds, before it reacts. Only places near the reacting sites were searched.", "eV": {"r²SCAN+rVV10": -0.61, "CCSD(T) on a cluster": -0.58, "HSE06-D3(BJ)": -0.75, "rev-vdW-DF2": -0.57, "RPBE": 0.02, "ωB97M-V on a cluster": -0.68}, "agreement": "The slab's 3 methods with dispersion agree on the sign, and span 0.18 eV, or 30% of r²SCAN+rVV10's value.", "zero_point_term_to_add_eV": {"r²SCAN+rVV10": 0.04}}, {"quantity": "reaction energy", "definition": "The energy of the path's end less that of the reactants apart. It's negative where the step releases energy. The product is the minimum in which this path ends, and may not be the lowest.", "eV": {"r²SCAN+rVV10": -2.49, "CCSD(T) on a cluster": -2.52, "HSE06-D3(BJ)": -2.59, "rev-vdW-DF2": -2.24, "RPBE": -1.63, "ωB97M-V on a cluster": -2.56}, "agreement": "The slab's 3 methods with dispersion agree on the sign, and span 0.35 eV, or 14% of r²SCAN+rVV10's value. RPBE, without dispersion, has the same sign as r²SCAN+rVV10.", "zero_point_term_to_add_eV": {"r²SCAN+rVV10": 0.07}}], "rate_constants": {"about": "log₁₀ of rates in s⁻¹ over one saddle at one site, by harmonic transition-state theory. Each takes its method's energies, and r²SCAN+rVV10's quantum vibrations of the atoms that the zero-point terms cover, with those under 50 cm⁻¹ raised to that. The spread is that of the methods with dispersion. It isn't the whole error, since tunnelling, other paths, anharmonic motion and the other atoms' entropy are left out. None is given where a barrier is too low for the theory, or from a molecule that the method binds by under 3kT. They haven't been checked against measurements, and aren't rates of growth or etching.", "tables": [{"of": "From the gas over the saddle. It's for a free site and an ideal gas at 1 Torr, and holds while adsorbed molecules mostly desorb again. None is given where they would mostly fill the site.", "rates": [{"celsius": 400, "log10_per_second": {"r²SCAN+rVV10": null, "CCSD(T) on a cluster": 3.8, "HSE06-D3(BJ)": null, "rev-vdW-DF2": 4.4, "RPBE": 0.3, "ωB97M-V on a cluster": 4.5}}, {"celsius": 600, "log10_per_second": {"r²SCAN+rVV10": 4.4, "CCSD(T) on a cluster": 3.6, "HSE06-D3(BJ)": null, "rev-vdW-DF2": 4.1, "RPBE": 0.9, "ωB97M-V on a cluster": 4.1}}, {"celsius": 800, "log10_per_second": {"r²SCAN+rVV10": 4.1, "CCSD(T) on a cluster": 3.5, "HSE06-D3(BJ)": null, "rev-vdW-DF2": 3.9, "RPBE": 1.3, "ωB97M-V on a cluster": 3.9}}, {"celsius": 1000, "log10_per_second": {"r²SCAN+rVV10": 4.0, "CCSD(T) on a cluster": 3.5, "HSE06-D3(BJ)": null, "rev-vdW-DF2": 3.8, "RPBE": 1.6, "ωB97M-V on a cluster": 3.8}}]}, {"of": "From the path's start over the saddle. The molecule can desorb instead, so this doesn't rank gases by how readily they react.", "rates": [{"celsius": 400, "log10_per_second": {"r²SCAN+rVV10": 10.7, "CCSD(T) on a cluster": 9.8, "HSE06-D3(BJ)": 10.7, "rev-vdW-DF2": 10.6, "RPBE": null, "ωB97M-V on a cluster": 9.8}, "spread_in_decades": 0.9}, {"celsius": 600, "log10_per_second": {"r²SCAN+rVV10": 11.1, "CCSD(T) on a cluster": 10.4, "HSE06-D3(BJ)": 11.1, "rev-vdW-DF2": 11.0, "RPBE": null, "ωB97M-V on a cluster": 10.4}, "spread_in_decades": 0.7}, {"celsius": 800, "log10_per_second": {"r²SCAN+rVV10": 11.3, "CCSD(T) on a cluster": 10.8, "HSE06-D3(BJ)": 11.3, "rev-vdW-DF2": 11.3, "RPBE": null, "ωB97M-V on a cluster": 10.8}, "spread_in_decades": 0.5}, {"celsius": 1000, "log10_per_second": {"r²SCAN+rVV10": 11.5, "CCSD(T) on a cluster": 11.1, "HSE06-D3(BJ)": 11.5, "rev-vdW-DF2": 11.5, "RPBE": null, "ωB97M-V on a cluster": 11.0}, "spread_in_decades": 0.5}]}, {"of": "Backwards from the path's end over the saddle.", "rates": [{"celsius": 400, "log10_per_second": {"r²SCAN+rVV10": -2.8, "CCSD(T) on a cluster": -4.0, "HSE06-D3(BJ)": -2.4, "rev-vdW-DF2": -1.3, "RPBE": -0.9, "ωB97M-V on a cluster": -3.6}, "spread_in_decades": 2.7}, {"celsius": 600, "log10_per_second": {"r²SCAN+rVV10": 0.9, "CCSD(T) on a cluster": -0.1, "HSE06-D3(BJ)": 1.1, "rev-vdW-DF2": 2.0, "RPBE": 2.3, "ωB97M-V on a cluster": 0.2}, "spread_in_decades": 2.1}, {"celsius": 800, "log10_per_second": {"r²SCAN+rVV10": 3.1, "CCSD(T) on a cluster": 2.3, "HSE06-D3(BJ)": 3.3, "rev-vdW-DF2": 4.0, "RPBE": 4.3, "ωB97M-V on a cluster": 2.6}, "spread_in_decades": 1.7}, {"celsius": 1000, "log10_per_second": {"r²SCAN+rVV10": 4.7, "CCSD(T) on a cluster": 4.0, "HSE06-D3(BJ)": 4.9, "rev-vdW-DF2": 5.5, "RPBE": 5.7, "ωB97M-V on a cluster": 4.3}, "spread_in_decades": 1.5}]}]}, "notes": ["HSE06-D3(BJ)'s values, and those on a cluster that build on them, are less sure, since the program warned of the surface before the step (dispersion reference change)."], "states": {"about": "All of these are r²SCAN+rVV10's, unless a key names another method. An atom's number is its place in the cell, and a bonded neighbour is any atom within about 1.3 times the sum of the covalent radii, which at a saddle can be a mere contact. Energies count from the surface before the step, with any arriving gas far away. An imaginary wavenumber is from DFT's curvature along a direction that the optimiser's model gave, so its size is a lower limit. Stiff vibrations are the harmonic ones above 1300 cm⁻¹, of the atoms around the reacting bonds alone. Bader's charges are left out where their basins were doubtful, and on a slab with covalent bonds between like atoms, where their signs can mislead. Löwdin's are on another scale, and are too positive by the electrons that their orbitals miss, as their mean shows. A slab's gap and edges are those of the whole thin slab at its k-points, surface states and underside included, so they aren't the material's own. Those points omit Γ, so they can overstate even the slab's gap, and serve only to compare states. Where a molecule has no bound empty level, its LUMO is a state of its box. The dipole is the whole cell's, and is positive where its positive end is on top.", "in_order": [{"state": "the surface before the step", "is": "a minimum", "bonded_neighbours_Å": {"Si11": "Si12 2.30, Si27 2.38, Si23 2.38", "Si12": "Si11 2.30, Si28 2.33, Si24 2.33"}, "loewdin_charges_e": {"Si11": -0.08, "Si12": 0.25, "mean of all atoms": 0.04}, "gap_eV": {"r²SCAN+rVV10": 1.17, "HSE06-D3(BJ)": 1.57}, "band_edges_from_the_vacuum_eV": {"r²SCAN+rVV10": {"highest_filled": -5.88, "lowest_empty": -4.71}, "HSE06-D3(BJ)": {"highest_filled": -6.12, "lowest_empty": -4.55}}, "dipole_e_Å": -0.86}, {"state": "the arriving gas", "is": "a molecule of GeH₄", "lengths_Å": {"Ge159–H160": 1.52}, "stiff_vibrations_per_cm": [2165, 2175, 2176, 2176], "bonded_neighbours_Å": {"Ge159": "H160 1.52, H163 1.52, H162 1.52, H161 1.52", "H160": "Ge159 1.52"}, "loewdin_charges_e": {"Ge159": 0.39, "H160": -0.04, "mean of all atoms": 0.04}, "homo_lumo_gap_eV": {"r²SCAN+rVV10": 8.5, "HSE06-D3(BJ)": 8.66}}, {"state": "the path's start", "is": "a minimum", "energy_eV": -0.61, "lengths_Å": {"Ge159–Si12": 3.62, "H160–Si11": 1.73, "Ge159–H160": 1.64}, "stiff_vibrations_per_cm": [1684, 2152, 2212, 2232], "bonded_neighbours_Å": {"Si11": "H160 1.73, Si23 2.36, Si27 2.36, Si12 2.39", "Si12": "Si24 2.38, Si28 2.39, Si11 2.39", "Ge159": "H163 1.51, H162 1.51, H161 1.52, H160 1.64", "H160": "Ge159 1.64, Si11 1.73"}, "loewdin_charges_e": {"Si11": 0.24, "Si12": -0.17, "Ge159": 0.54, "H160": -0.06, "mean of all atoms": 0.04}, "gap_eV": {"r²SCAN+rVV10": 1.45, "HSE06-D3(BJ)": 1.87}, "dipole_e_Å": -0.48}, {"state": "the saddle", "is": "a saddle", "energy_eV": -0.35, "lengths_Å": {"Ge159–Si12": 3.02, "H160–Si11": 1.57, "Ge159–H160": 1.88}, "angles_deg": {"H160–Ge159–Si12": 75, "Ge159–H160–Si11": 118}, "imaginary_wavenumber_per_cm": 199, "stiff_vibrations_per_cm": [1784, 2094, 2157, 2205], "bonded_neighbours_Å": {"Si11": "H160 1.57, Si27 2.35, Si23 2.35, Si12 2.39, Ge159 2.96", "Si12": "Si24 2.38, Si28 2.38, Si11 2.39", "Ge159": "H163 1.51, H162 1.51, H161 1.53, H160 1.88, Si11 2.96", "H160": "Si11 1.57, Ge159 1.88"}, "loewdin_charges_e": {"Si11": 0.21, "Si12": -0.17, "Ge159": 0.53, "H160": -0.04, "mean of all atoms": 0.04}, "gap_eV": {"r²SCAN+rVV10": 1.45, "HSE06-D3(BJ)": 1.85}, "dipole_e_Å": -0.54}, {"state": "the path's end", "is": "a minimum", "energy_eV": -2.49, "lengths_Å": {"Ge159–Si12": 2.4, "H160–Si11": 1.49, "Ge159–H160": 3.93}, "stiff_vibrations_per_cm": [2133, 2177, 2184, 2186], "bonded_neighbours_Å": {"Si11": "H160 1.49, Si23 2.36, Si27 2.36, Si12 2.42", "Si12": "Si28 2.36, Si24 2.37, Si11 2.42, Ge159 2.40", "Ge159": "H163 1.52, H162 1.52, H161 1.53, Si12 2.40", "H160": "Si11 1.49"}, "loewdin_charges_e": {"Si11": 0.17, "Si12": 0.04, "Ge159": 0.26, "H160": -0.02, "mean of all atoms": 0.04}, "gap_eV": {"r²SCAN+rVV10": 1.85, "HSE06-D3(BJ)": 2.32}, "dipole_e_Å": -0.77}]}, "structures": {"about": "Positions in Å of the reacting groups and the atoms that hold them, with the vacuum along +z. The slab is periodic in its plane, so two bonded atoms may be printed a cell apart. The minima and saddles are r²SCAN+rVV10's.", "the path's start": "Si11 8.70 7.69 14.76; Si12 11.03 7.69 15.29; Si23 7.80 5.76 13.74; Si24 11.42 5.87 13.80; Si27 7.80 9.61 13.75; Si28 11.42 9.51 13.80; Ge159 8.42 7.70 17.79; H160 7.84 7.69 16.26; H161 7.10 7.72 18.54; H162 9.21 6.42 17.91; H163 9.23 8.97 17.89", "the saddle": "Si11 8.59 7.69 14.81; Si12 10.94 7.69 15.21; Si23 7.80 5.75 13.73; Si24 11.42 5.84 13.79; Si27 7.80 9.62 13.73; Si28 11.42 9.53 13.79; Ge159 9.23 7.70 17.70; H160 8.00 7.69 16.27; H161 7.85 7.71 18.38; H162 9.93 6.38 17.94; H163 9.94 9.01 17.93", "the path's end": "Si11 8.41 7.69 15.01; Si12 10.82 7.69 15.07; Si23 7.80 5.79 13.75; Si24 11.43 5.79 13.80; Si27 7.80 9.58 13.75; Si28 11.42 9.59 13.79; Ge159 11.65 7.73 17.32; H160 7.84 7.69 16.39; H161 10.45 7.84 18.26; H162 12.43 6.46 17.62; H163 12.56 8.93 17.51"}, "run_times": ["relaxations with the learned potential PET-MAD and D3(BJ) (158 atoms): 796 s on 8 vCPUs (AMD EPYC).", "search for the step's paths with the learned potential PET-MAD and D3(BJ) (163 atoms): 1,994 s on 16 vCPUs (Intel Xeon).", "r²SCAN+rVV10 relaxation in our DFT code, with the learned potential PET-MAD choosing the steps, 3 runs (158 to 163 atoms): 94 to 153 s each on 16 vCPUs (AMD EPYC).", "r²SCAN+rVV10 single point in our DFT code, with a search for lower electronic states, 6 runs (158 to 163 atoms): 123 to 230 s each on 16 vCPUs (AMD EPYC).", "r²SCAN+rVV10 relaxation of a molecule in our DFT code, with the learned potential PET-MAD choosing the steps (5 atoms): 18 s on 8 vCPUs (AMD EPYC).", "r²SCAN+rVV10 single point of a molecule in our DFT code, with a search for lower electronic states (5 atoms): 19 s on 8 vCPUs (AMD EPYC).", "r²SCAN+rVV10 search for saddles and their ends in our DFT code, with the learned potential PET-MAD choosing the steps (163 atoms): 1,917 s on 16 vCPUs (AMD EPYC).", "rev-vdW-DF2 single point of a molecule in our DFT code, with a search for lower electronic states (5 atoms): 11 s on 8 vCPUs (AMD EPYC).", "RPBE single point of a molecule in our DFT code, with a search for lower electronic states (5 atoms): 6 s on 8 vCPUs (AMD EPYC).", "HSE06-D3(BJ) single point of a molecule in our DFT code, with a search for lower electronic states (5 atoms): 16 s on 8 vCPUs (AMD EPYC).", "rev-vdW-DF2 single point in our DFT code, with a search for lower electronic states (158 atoms): 96 s on 16 vCPUs (AMD EPYC).", "RPBE single point in our DFT code, with a search for lower electronic states (158 atoms): 81 s on 16 vCPUs (AMD EPYC).", "HSE06-D3(BJ) single point in our DFT code, with a search for lower electronic states (158 atoms): 25 s on one H200.", "rev-vdW-DF2 single points on 3 structures in our DFT code, with a search for lower electronic states (163 atoms): 296 s on 16 vCPUs (AMD EPYC).", "RPBE single points on 3 structures in our DFT code, with a search for lower electronic states (163 atoms): 218 s on 16 vCPUs (AMD EPYC).", "HSE06-D3(BJ) single points on 3 structures in our DFT code, with a search for lower electronic states (163 atoms): 79 s on one H200.", "r²SCAN+rVV10 force constants by finite differences in our DFT code, 4 runs (158 to 163 atoms): 549 to 1,300 s each on 16 vCPUs (AMD EPYC).", "r²SCAN+rVV10 force constants by finite differences in our DFT code (5 atoms): 53 s on 8 vCPUs (AMD EPYC).", "single points of a molecule or a capped cluster in HSE06-D3(BJ), ωB97M-V, r²SCAN+rVV10, in a triple-zeta basis, in our DFT code, 5 runs (5 to 26 atoms): 4 to 43 s each on 8 vCPUs (AMD EPYC, Intel Xeon).", "CCSD(T) of a molecule or a capped cluster in a triple-zeta basis, with MP2 in a quadruple-zeta one, in our DFT code, 4 runs (21 to 26 atoms): 125 to 268 s each on 32 vCPUs (AMD EPYC, Intel Xeon).", "CCSD(T) of a molecule or a capped cluster in a triple-zeta basis, with MP2 in a quadruple-zeta one, in our DFT code (5 atoms): 5 s on 8 vCPUs (AMD EPYC)."]}